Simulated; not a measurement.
{"formula": "Mg2ScO2(BO3)", "space_group": "Pbam", "property": "Seebeck coefficient against doping and temperature", "of": {"carriers": "electrons"}, "method": {"name": "Boltzmann equation at a constant relaxation time, on r²SCAN's bands with spin–orbit coupling", "program": "The DFT code and BoltzTraP2 26.3.1", "known_error": "In our only tests with gaps over 1 eV in r²SCAN, on three oxides and TiCoSb, whose gaps reach 2.2 eV, it fell short of all 14 measured coefficients, typically by a third. Our checks add no k-points between the lines that a note describes, so a value can occasionally be off by several times what they show, above all where many bands cross near an edge, as in a supercell."}, "notes": ["Each mass is that of one parabolic band with as many electrons and the same conductivity or Seebeck coefficient.", "While one sign of carrier conducts, the coefficient depends on how the relaxation time changes with energy, and not on its length. The second set of values has scattering in proportion to the density of states, which in doped crystals missed measurements by more, nearly always falling short, and sometimes had the wrong sign.", "Doping only moves the Fermi level in the static crystal's bands, which is crude at 10²¹ per cm³. Phonon drag and polarons are left out, and whether the crystal can be so doped or so heated isn't calculated.", "The remaining notes are on the crystal's structure and ground state.", "The gap in r²SCAN is typically 20 to 30% too narrow, by our tests."], "caution": "Some of these results are doubtful; see the notes after them.", "values": {"net_doping_per_cm3": [1e+18, 1e+19, 1e+20, 1e+21], "seebeck_coefficient_microvolt_per_K": {"300 K": [-634, -436, -246, -97], "600 K": [-741, -543, -347, -168], "900 K": [-795, -597, -399, -209]}, "seebeck_coefficient_with_scattering_by_density_of_states_microvolt_per_K": {"300 K": [-564, -367, -182, -49], "600 K": [-669, -471, -277, -105], "900 K": [-730, -532, -335, -152]}, "seebeck_coefficient_by_axis_microvolt_per_K": {"a": {"300 K": [-568, -370, -175, -17], "600 K": [-652, -454, -258, -89], "900 K": [-719, -521, -324, -148]}, "b": {"300 K": [-583, -385, -190, -26], "600 K": [-673, -474, -279, null], "900 K": [null, null, null, null]}, "c": {"300 K": [-644, -446, -256, -101], "600 K": [-748, -550, -354, -172], "900 K": [-799, -601, -403, -212]}}, "conductivity_over_relaxation_time_1e18_per_ohm_m_s": {"300 K": [0.016, 0.16, 1.5, 13], "600 K": [0.013, 0.13, 1.3, 12], "900 K": [0.011, 0.11, 1.1, 11]}, "conductivity_over_relaxation_time_by_axis_1e18_per_ohm_m_s": {"a": {"300 K": [0.0035, 0.034, 0.3, 0.95], "600 K": [0.0015, 0.015, 0.14, 0.78], "900 K": [0.00089, 0.0089, 0.085, 0.61]}, "b": {"300 K": [0.0037, 0.037, 0.33, 1.3], "600 K": [0.0019, 0.019, 0.18, 1.1], "900 K": [null, null, null, null]}, "c": {"300 K": [0.04, 0.4, 4.0, 38], "600 K": [0.036, 0.36, 3.6, 34], "900 K": [0.032, 0.32, 3.2, 30]}}, "fermi_level_above_the_conduction_band_bottom_eV": {"300 K": [-0.12, -0.06, 0.0, 0.11], "600 K": [-0.31, -0.19, -0.07, 0.08], "900 K": [-0.53, -0.35, -0.17, 0.03]}, "conductivity_mass_in_electron_masses": {"300 K": [1.8, 1.8, 1.8, 2.1], "600 K": [2.1, 2.1, 2.2, 2.4], "900 K": [2.5, 2.5, 2.5, 2.6]}, "seebeck_mass_in_electron_masses": {"300 K": [3.0, 3.0, 3.1, 3.5], "600 K": [3.4, 3.4, 3.4, 3.6], "900 K": [3.4, 3.4, 3.4, 3.5]}, "highest_power_factor_over_relaxation_time_1e10_W_per_m_K2_s": {"300 K": 13, "600 K": 34, "900 K": 47}, "doping_at_that_power_factor_per_cm3": {"300 K": 5e+20, "600 K": 1e+21, "900 K": 1e+21}, "seebeck_coefficient_at_that_power_factor_microvolt_per_K": {"300 K": -131, "600 K": -168, "900 K": -209}, "gap_of_these_bands_eV": 5.27}, "structure": {"cell": {"a": 9.385, "b": 12.423, "c": 3.089}, "sites": [["Mg", "2a", 0, 0, 0], ["Mg", "2d", 0, 0.5, 0.5], ["Mg", "4g", 0.0048, 0.283, 0], ["Sc", "4h", 0.2379, 0.1184, 0.5], ["B", "4h", 0.2215, 0.8603, 0.5], ["O", "4g", 0.1026, 0.1431, 0], ["O", "4g", 0.1125, 0.5772, 0], ["O", "4h", 0.1312, 0.356, 0.5], ["O", "4h", 0.1437, 0.7651, 0.5], ["O", "4h", 0.148, 0.957, 0.5]], "relaxed_in": "r²SCAN", "starting_structure": "a guess, made by putting other elements into another crystal's structure, and relaxing or resizing it with learned potentials"}, "ground_state": {"method": "r²SCAN", "program": "dft", "energy_above_hull_meV_per_atom": 1, "magnetic_order": "none"}, "notes_on_the_results": {"notes": ["The bands have a gap of 5.27 eV, against a gap of 5.27 eV without spin–orbit coupling.", "The sums count the calculated bands' states within 1.2 eV of the band edges, with BoltzTraP2's limit on the Fermi function's argument (fd._FD_XMAX) set to 60. For the second set, our script finds the mean squared velocity at each energy in bins of 0.005 meV, on up to eight randomly shifted k-meshes.", "BoltzTraP2 interpolated the bands from 495 k-points that symmetry leaves distinct, and misses further points near the edges by about 1 meV. The crystal's lattice planes lie up to 12.4 Å apart, so each k-point near a band edge was put on a line of 16 across the zone, at right angles to those planes. As a check, the sums were repeated with lines of half as many, and with a Fourier series that is smoother from one line to the next, each time with other random shifts. That changes the given tables of Seebeck coefficients and conductivities by 5% or less, with a coefficient's size taken as at least 86 μV/K and at most 500. Any that it changes by over 5%, or doesn't give, is null, as is an axis's coefficient wherever its conductivity is. So is any mass or power factor that rests on one, or itself changes by over 10%, or whose best doping isn't settled.", "The values without an axis are for grains of all orientations side by side. It can conduct under 5% as well along a and along b as it does at best, so the coefficient there is of little use.", "The highest power factor is sought among the dopings of 10¹⁷ to 10²¹ per cm³ that give the coefficient the carriers' own sign, and leave the Fermi level within 0.5 eV of the gap. At 600 and 900 K it is still rising at one of those limits."]}, "run_times": {"this_property": ["r²SCAN+SOC single point with band energies, 3 runs (36 atoms, 24 k-points): from 33 s (bands at 30 k-points) to 1.8 min (bands at 78 k-points) on 16 vCPUs, summing to 3.7 min.", "r²SCAN+SOC single point with band energies, 3 runs (36 atoms, 24 k-points): from 1.7 min to 3.4 min (both of those: bands at 125 k-points) on 16 vCPUs (Intel Xeon), summing to 8.1 min.", "BoltzTraP2, band interpolation and Boltzmann transport, 3 runs (36 atoms, 36 bands): from 27 s (267 irreducible k-points) to 44 s (495 irreducible k-points) on 4 vCPUs (Intel Xeon), summing to 1.9 min.", "Together these used 3.3 vCPU-hours."]}}